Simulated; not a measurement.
{"step": "Ti(CH3)Cl3* + H* → TiCl3* + CH4*", "face": "γ-TiAl(110)", "about": "Part of a network of reactions for the thermal atomic layer deposition of TiAl on itself. The slab was cut from the crystal at rev-vdW-DF2's lattice (a = 2.808, c = 4.064 Å), and is 8.4 Å thick, with its lowest 57% of atoms held and Al outermost. Its indices are those of the usual four-atom cell, whose a is √2 times that one. In rev-vdW-DF2 it had the lowest surface energy, by only 1 to 3%, of 8 endings of 5 low-index faces that aren't polar, each in its smallest cell, at chemical potentials midway between those of the film's equilibria with its two neighbouring solids. In rev-vdW-DF2's tests of this slab with Cl, CO and an adatom, a finer k-mesh than the energies' moved an energy of adsorption by up to 0.02 eV (1.3%), a wider cell (where the site was the same) by 0.02 eV (1.4%), and more held layers by 0.09 eV (6.0%), where the percentages are of those energies' mean size. The film is taken to be this form of the crystal, though it may grow in another, or be amorphous. The clean slab has no moment in rev-vdW-DF2, but r²SCAN+rVV10 has a magnetic state that is 5 meV an atom lower, which isn't used.", "method": "Plane-wave PAW DFT in our DFT code. rev-vdW-DF2 made the structures and vibrations, from starts that learned potentials proposed, and r²SCAN+rVV10, optB88-vdW and RPBE are single points on those structures. optB88-vdW is close kin to rev-vdW-DF2, so their agreement shows little, and RPBE has no dispersion, so it binds large fragments too weakly. A star marks what is adsorbed. Each fragment is alone in its cell on a clean face, where a film that grows is crowded and rough. Energies are electronic, with no zero-point energy unless they say so. The slab is Al48Ti36, with its lowest 48 atoms held, in a cell of 1.37 nm² by 27.5 Å, with a dipole correction. Its k-mesh is 2×2 shifted for structures and 3×3 for energies, which are extrapolated from a Gaussian smearing of 0.2 eV. Each energy had a search for lower electronic states. rev-vdW-DF2's also tested for a magnet, and the other methods have spin only where it found one. Wavenumbers are with the slab held still, so by the reduced mass the stretch of a bond to one of its atoms is too low, by up to about half where that atom is much the lighter. Reactants and products are each at their lowest found, and apart, from runs that aren't among those timed here. For a metal complex that any cycle doses, a whole silane, H2, O2, O3 and N2O, that is only among the forms in which it lands from the gas. Atoms count as bonded within 1.22 times the sum of their covalent radii plus 0.1 Å, and hollows of different stacking aren't told apart.", "search": "The learned potential PET-MAD began 18 scans and 40 guesses with the bonds half made, and refined the lowest, which it also tried at 24 other places. Another learned potential climbed from 32 copies of the lowest tops. DFT tried 2 of the lowest paths, and a lower one may exist. Moves between sites and conformers are taken to be faster than the step. One calculator jumped between all these structures, which is the likely cause of any warning on its trajectory's energy.", "known_errors": ["Against 15 barriers of small molecules on Ru, Rh, Ir and NiAl, derived from measurements (three are those of functionals that match molecular beams, one of them RPBE), the mean absolute error was 0.41 eV (46% of the mean size) in rev-vdW-DF2, 0.50 (55%) in r²SCAN+rVV10, 0.35 (39%) in optB88-vdW and 0.16 (18%) in RPBE. On average rev-vdW-DF2 put the 7 from the gas 0.56 eV (77%) too low, the 5 splittings on the surface 0.29 eV (31%) too low and the 3 recombinations 0.28 eV (22%) too high. In rev-vdW-DF2, 29 differences between them of over 0.2 eV (0.87 on average) were 58% off, and 86% had the right sign. So rev-vdW-DF2 missed our pass mark (0.2 eV and 25%, with differences under 50% off and 85% right in sign). RPBE met it. Trends between faces are barely tested. No measured case had a halogen, a precursor or a large ligand, or was on Mo or a silicide.", "In all 26 whole reactions that were checked against tabulated enthalpies (of metal halides, carbonyls and RuO₄), all four methods put the way from the gaseous precursor to the film too far uphill, by a mean 1.6 to 1.9 eV a molecule (47% to 57% of the mean size). Their spread doesn't show this error, and how it's shared among the steps is unknown.", "A random 162 steps were searched again on PET-MAD alone, about three times as hard and from another seed. In rev-vdW-DF2 its top was over 0.1 eV lower (about 14% of a typical barrier) in 24, and that much higher in 11. Only 10 of the lower ones were converged saddles that lead to the products, and those were at most 0.5 eV lower.", "As a test of the program alone, VASP made r²SCAN+rVV10 single points on the same structures for 1099 steps of smaller fragments without spin. Its barriers differed from our DFT code's by a mean 0.004 eV (0.6% of their mean size), and by at most 0.03."], "outcome": "The top is a saddle that was converged on DFT's forces, with a negative curvature along its mode. DFT relaxations from its two sides gave the structures before and after it. Those could stop at 0.05 eV/Å, so either may be a shelf and no true minimum.", "top_above_the_reactants_eV": {"rev-vdW-DF2": 1.46, "r²SCAN+rVV10": 1.55, "optB88-vdW": 1.45, "RPBE": 1.28, "range": "0.27 eV, 19% of their mean size (0.10 eV without RPBE)"}, "reaction_energy_eV": {"rev-vdW-DF2": 0.31, "r²SCAN+rVV10": 0.43, "optB88-vdW": 0.29, "RPBE": -0.19, "range": "0.62 eV, 203% of their mean size (0.14 eV without RPBE)", "signs": "differ, but only by RPBE's"}, "rates": {"about": "By transition-state theory, at kT/h over the highest in free energy of the top and the two sides, with no tunnelling, diffusion or count of equivalent paths. Where two fragments meet, a constant is per site, and is to be multiplied by both coverages. The adsorbate's atoms vibrate harmonically on a rigid slab, with imaginary modes and those under 50 cm⁻¹ raised to that, which understates the entropy of what is loosely bound.", "°C": [200, 300, 400], "forward": {"rev-vdW-DF2_zero_point_change_to_the_top_eV": -0.03, "rev-vdW-DF2_prefactor_over_the_top_at_300_°C_per_s": "2.4e+13", "log10_rate_constant_per_s": {"rev-vdW-DF2": [-2.0, 0.7, 2.6], "r²SCAN+rVV10": [-2.9, 0.0, 2.0], "optB88-vdW": [-1.9, 0.9, 2.8], "RPBE": [0.0, 2.4, 4.0], "range": [2.9, 2.4, 2.0], "range_without_RPBE": [1.0, 0.9, 0.8]}}, "backward": {"rev-vdW-DF2_zero_point_change_to_the_top_eV": -0.1, "rev-vdW-DF2_prefactor_over_the_top_at_300_°C_per_s": "3.1e+09", "log10_rate_constant_per_s": {"rev-vdW-DF2": [-1.6, 0.3, 1.6], "r²SCAN+rVV10": [-1.3, 0.6, 1.8], "optB88-vdW": [-1.6, 0.3, 1.6], "RPBE": [-5.0, -2.5, -0.8], "range": [3.7, 3.1, 2.6], "range_without_RPBE": [0.3, 0.3, 0.2]}}}, "in_rev-vdW-DF2": {"apart": {"Ti(CH3)Cl3*": "Ti to 4 Al and 1 Ti; C to 1 Al; Cl to 1 Al (×3)", "H*": "H to 1 Al and 2 Ti", "TiCl3*": "Ti to 4 Al and 1 Ti; Cl to 1 Al (×3)", "CH4*": "no bond to the slab"}, "along_the_path": {"before": {"eV_against_the_top_on_the_structures_mesh": -0.19, "parting_Ti1–C2_Å": 2.15, "forming_C2–H9_Å": 2.17, "bonded": "Ti to 4 Al and 1 Ti; Cl to 1 Al (×3); H to 1 Al"}, "top": {"eV_against_the_top_on_the_structures_mesh": 0.0, "parting_Ti1–C2_Å": 2.28, "forming_C2–H9_Å": 1.59, "bonded": "Ti to 4 Al and 1 Ti; Cl to 1 Al (×3); H to 1 Al"}, "after": {"eV_against_the_top_on_the_structures_mesh": -1.13, "parting_Ti1–C2_Å": 4.03, "forming_C2–H9_Å": 1.1, "bonded": "Ti to 4 Al and 1 Ti; Cl to 1 Al (×3)"}}, "at_the_top": {"bonds_to_the_slab_Å": {"Ti1–Al(s)": [2.76, 2.99, 2.99, 3.18], "Ti1–Ti(s)": [2.96], "Cl6–Al(s)": [2.32], "Cl7–Al(s)": [2.32], "Cl8–Al(s)": [2.31], "H9–Al(s)": [1.86]}, "own_bonds_Å": {"Ti1–C2": 2.28, "C2–H3": 1.1, "C2–H4": 1.11, "C2–H5": 1.1, "Ti1–Cl6": 2.54, "Ti1–Cl7": 2.48, "Ti1–Cl8": 2.48, "Ti1–H9": 1.8}, "bader_charge_e": -1.67, "bader_charges_e": {"Ti1": 1.36, "C2": -0.27, "H3": 0.02, "H4": 0.01, "H5": 0.02, "Cl6": -0.79, "Cl7": -0.78, "Cl8": -0.77, "H9": -0.48}, "work_function_eV": {"clean": 4.29, "with_it": 4.6}, "d_band_centre_of_the_bonded_atoms_when_clean_eV": 1.13, "largest_move_of_a_slab_atom_Å": 0.17, "wavenumbers_cm-1": "783i 51 68 76 122 140 153 162 166 196 203 235 241 264 272 289 380 505 780 881 1154 1379 1405 1521 2892 3017 3065", "structure_Å": "Ti1 0.00 0.00 1.70; C2 -0.96 1.18 3.40; H3 -2.01 1.04 3.69; H4 -0.31 0.61 4.10; H5 -0.69 2.24 3.42; Cl6 1.63 -1.82 2.42; Cl7 1.88 1.46 2.37; Cl8 -1.68 -1.67 2.43; H9 -1.42 1.09 1.88; Ti(s) 0.20 -0.27 -1.24; Al(s) 2.20 -1.70 0.17; Al(s) -1.90 -1.68 0.12; Al(s) 2.25 1.13 0.10; Al(s) -1.93 1.13 0.09"}}, "doubts": ["Some of these results are doubtful; see the notes after them."], "notes_on_the_results": {"doubts": ["TiCl3* has a moment, but r²SCAN+rVV10 would make the whole slab a magnet. So that method ran without spin, and its energy includes rev-vdW-DF2's change with spin, of -0.01 eV.", "TiCl3* has a moment in RPBE that differs from rev-vdW-DF2's by over 2 μB, so that energy may include the slab's own magnetism."]}, "run_times": ["a search for a fragment's poses with the learned potential PET-MAD (92 atoms): 930 s on 16 vCPUs (AMD EPYC).", "a search for a step's saddles with the learned potential PET-MAD (93 atoms): 1,854 s on 16 vCPUs (AMD EPYC).", "rev-vdW-DF2 search for a saddle and its ends in our DFT code, with the learned potential PET-MAD choosing the steps (93 atoms): 804 s on 16 vCPUs (AMD EPYC).", "rev-vdW-DF2 relaxation of a slab in our DFT code (84 atoms): 24 s on 16 vCPUs (AMD EPYC).", "rev-vdW-DF2 single point on a slab in our DFT code, with a search for lower electronic states, 3 runs (84 to 93 atoms): 22 to 364 s each on 16 vCPUs (AMD EPYC).", "r²SCAN+rVV10 single point on a slab in our DFT code, with a search for lower electronic states, 2 runs (84 to 93 atoms): 122 to 510 s each on 16 vCPUs (AMD EPYC, Intel Xeon).", "optB88-vdW single point on a slab in our DFT code, with a search for lower electronic states, 2 runs (84 to 93 atoms): 37 to 58 s each on 16 vCPUs (AMD EPYC).", "RPBE single point on a slab in our DFT code, with a search for lower electronic states, 2 runs (84 to 93 atoms): 27 to 43 s each on 16 vCPUs (AMD EPYC).", "searches for saddles and their ends with a learned potential, and not DFT (93 atoms): 37 s on one shared H100.", "rev-vdW-DF2 force constants of an adsorbate by finite differences in our DFT code, 2 runs (93 atoms): 379 to 552 s each on 16 vCPUs (AMD EPYC)."]}